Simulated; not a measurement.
{"formula": "BaCaMn2O5", "space_group": "P4/mmm", "property": "effective masses", "method": {"name": "r²SCAN+U without spin–orbit coupling or phonons, as the bare bands' conductivity masses, averaged over each edge's carriers at 300 K", "program": "The DFT code and BoltzTraP2 26.3.1"}, "notes": ["A carrier's mass is the harmonic mean over directions.", "The distance to the next band is the least at one k-point, among the states within 0.1 eV of the edge.", "The moments are held in their order, which a real crystal may have lost at 300 K. Another order, even of nearly the same energy, can halve or double a heavy mass.", "Values are capped at 50 mₑ. A heavier mass is only rough, and the interpolation's noise can make it far too light.", "These masses can depend strongly on the U, and with the same U two codes differed by a quarter in one of our tests. Real carriers in such a crystal may hop as small polarons, which are left out.", "The remaining notes are on the crystal's structure and ground state.", "In our tests on oxides, the gap in r²SCAN with a U missed measured ones by 0.5 eV on average, and was about as often too wide as too narrow.", "r²SCAN+U can choose the wrong magnetic order, or give one to a crystal that really has none."], "caution": "Some of these results are doubtful; see the notes after them.", "structure": {"cell": {"a": 3.833, "c": 7.633}, "sites": [["Ba", "1a", 0, 0, 0], ["Ca", "1b", 0, 0, 0.5], ["Mn", "2h", 0.5, 0.5, 0.267], ["O", "1c", 0.5, 0.5, 0], ["O", "4i", 0, 0.5, 0.3009]], "relaxed_in": "r²SCAN+U (U = 1.7 eV on Mn)", "starting_structure": "a calculated one from the Alexandria database"}, "values": {"electron_mass_mₑ": 1.1, "electron_masses_by_direction_mₑ": {"in the ab plane": 0.73, "along c": "over 50"}, "electron_density_of_states_mass_mₑ": 2.5, "effective_density_of_conduction_states_at_300_K_per_cm3": 9.7e+19, "distance_to_the_next_conduction_band_of_its_spin_eV": 0.01, "hole_mass_mₑ": 3.3, "hole_masses_by_direction_mₑ": {"in the ab plane": 5.1, "along c": 1.9}, "hole_density_of_states_mass_mₑ": 6.7, "effective_density_of_valence_states_at_300_K_per_cm3": 4.4e+20, "distance_to_the_next_valence_band_of_its_spin_eV": 0.0}, "ground_state": {"method": "r²SCAN+U", "program": "dft", "energy_above_hull_meV_per_atom": 8, "magnetic_order": "antiferromagnetic"}, "notes_on_the_results": {"notes": ["Electrons: 0.73 mₑ in the ab plane and 70 along c, with a harmonic mean of 1.09. Their density-of-states mass, with all bands and valleys, is 2.46 mₑ. At the edge's own wavevector, the next band of its spin lies 0.06 eV higher. Among the states within 0.1 eV of the edge, that vertical distance falls to about 0.01 eV.", "Two bands of one spin meet at the valence top, to within 5 meV.", "The gap of these bands, 1.60 eV, is well under HSE06's, 2.96, but HSE06 can overstate the gaps of such compounds, so either may be the nearer.", "The magnetic cell is twice as large as the crystal's primitive cell. That folds the bands, so the next band can be the same one, brought from another wavevector.", "The remaining notes are on the crystal's structure and ground state.", "In rougher runs, whose k-points may differ, another magnetic order lies only 2.9 meV per Mn above the one that is given, and has a gap in r²SCAN+U that is about 1.3 eV narrower."], "on_the_method": {"known_error": "We have no test on magnets or on bands as narrow as its holes', whose masses depend strongly on the functional and the U, and whose real carriers often hop as small polarons."}}, "run_times": {"this_property": ["r²SCAN+U single point with band energies, 5 runs (18 atoms, 245 k-points, spin-polarised): from 14 s (bands at 39 k-points) to 52 s (bands at 320 k-points) on 16 vCPUs (AMD EPYC), summing to 2.4 min.", "BoltzTraP2, band interpolation and Boltzmann transport (18 atoms, 18 bands, 443 irreducible k-points): 8 s on 4 vCPUs (AMD EPYC).", "Together these used 39 vCPU-minutes."]}}